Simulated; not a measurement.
{"material": "amorphous Zr₀.₈Al₀.₂O₁.₉ on 4H-SiC", "family": "amorphous insulators on GaN and silicon carbide", "design": {"channel": "4H-SiC", "host": "Zr", "guest": "Al", "share": 0.2, "nitrogen": 0}, "what": "one periodic stack of amorphous Zr₀.₈Al₀.₂O₁.₉ and 4H-SiC(0001), with two interfaces", "formula": "Al6Zr24C120H24O69Si120", "method": "Quenched from the melt with the learned potential PET-MAD, and partly relaxed in r²SCAN with the channel's inner planes held. The barriers use this stack's line-up, HSE06 edges for the channel, and dielectric-dependent PBE0 edges for the vibrating glass. The channel is two mirrored halves, whose backs are capped with hydrogen and face each other across a gap.", "check_against_measurements": {"summary": "Barriers for holes were compared with 18 photoemission values from three groups, mostly of simple oxides on GaN. A change of insulator within one group's values was 0.63 eV off, against 1.03 eV for predicting no change, but among the metal oxides alone it was hardly better than predicting no change. Barriers for electrons failed the same check (1.6 eV off, no better than no change), and oxynitrides, the interface's own dipole and the other properties are unchecked.", "properties": {"barrier for holes": {"bar": "missed, with an error in a change of 0.63 eV, where 0.5 was allowed and predicting no change gives 1.03", "least_change_taken_as_resolved": "0.65 eV"}}, "failed": {"barrier for electrons": "an error in a change of 1.63 eV, against a bar of 0.50 and 1.60 for predicting no change"}}, "known_limit": "Against 12 measured cases on GaN and SiC, ten of this method's conduction edges were within about 0.8 eV, as often high as low. MgO's was about 3 eV too low, and that of an oxide of Al and Ti 1.5 eV too high. So a change in the barrier for electrons between insulators was no better than predicting none.", "caveats": ["By our own rule, a cell is partly crystallised if its cations' strongest Bragg peak is over half a perfect crystal's. Glassy ones have 0.15 to 0.4 of it, and some lie between.", "The hybrid's gaps of these glasses can miss those of real films by about 2 eV either way. Silica's is 9.9 eV against a measured 8.9 (Afanas'ev and Stesmans, 2000), and MgO's barriers on GaN are 2.3 eV for holes and 0.1 for electrons, against a measured 1.2 and 2.8 (Supardan and colleagues, 2019)."], "quench_ps": 13.8, "partly_crystallised": false, "strongest_bragg_peak_of_the_cations": 0.414, "barriers_ev": {"electrons": 0.763, "holes": 1.898}, "r2scan_gap_at_one_k_point_ev": 2.38, "largest_force_left_ev_angstrom": 0.115, "structure_from_learned_potential": {"lattice_angstrom": [[9.228, 5.328, 0.0], [-9.228, 5.328, 0.0], [0.0, 0.0, 42.78]], "sites_fractional": [["Si", 0.9985, 0.5003, 0.6412], ["Si", 0.1669, 0.8356, 0.6388], ["Si", 0.0003, 0.0008, 0.6404], ["Si", 0.1654, 0.332, 0.6411], ["Si", 0.3317, 0.6659, 0.641], ["Si", 0.3323, 0.1648, 0.6399], ["Si", 0.4989, 0.5, 0.6403], ["Si", 0.6627, 0.831, 0.6407], ["Si", 0.4973, 0.999, 0.6407], ["Si", 0.6632, 0.3333, 0.6402], ["Si", 0.8293, 0.6643, 0.6394], ["Si", 0.8338, 0.1681, 0.6403], ["C", 0.1647, 0.666, 0.6259], ["C", 0.333, 0.9999, 0.6249], ["C", 0.1656, 0.1659, 0.6261], ["C", 0.3315, 0.499, 0.6267], ["C", 0.4985, 0.8327, 0.6264], ["C", 0.4983, 0.333, 0.6258], ["C", 0.6645, 0.6667, 0.6253], ["C", 0.8319, 0.9994, 0.6267], ["C", 0.6661, 0.1673, 0.6266], ["C", 0.8315, 0.4985, 0.6262], ["C", 0.9978, 0.8333, 0.6261], ["C", 0.9999, 0.3346, 0.6263], ["Si", 0.1663, 0.6663, 0.5817], ["Si", 0.3334, 0.9999, 0.5813], ["Si", 0.1664, 0.1665, 0.5817], ["Si", 0.3329, 0.4998, 0.5821], ["Si", 0.4996, 0.833, 0.582], ["Si", 0.4998, 0.3333, 0.5816], ["Si", 0.666, 0.6668, 0.5815], ["Si", 0.833, 0.9998, 0.5819], ["Si", 0.6665, 0.1669, 0.5819], ["Si", 0.833, 0.4995, 0.5817], ["Si", 0.9996, 0.8336, 0.5816], ["Si", 0.0001, 0.3339, 0.5819], ["C", 0.1667, 0.5, 0.5671], ["C", 0.3333, 0.8333, 0.5671], ["C", 0.1667, 1.0, 0.5671], ["C", 0.3333, 0.3333, 0.5671], ["C", 0.5, 0.6667, 0.5671], ["C", 0.5, 0.1667, 0.5671], ["C", 0.6667, 0.5, 0.5671], ["C", 0.8333, 0.8333, 0.5671], ["C", 0.6667, 1.0, 0.5671], ["C", 0.8333, 0.3333, 0.5671], ["C", 0.0, 0.6667, 0.5671], ["C", 0.0, 0.1667, 0.5671], ["Si", 0.1667, 0.5, 0.5229], ["Si", 0.3333, 0.8333, 0.5229], ["Si", 0.1667, 1.0, 0.5229], ["Si", 0.3333, 0.3333, 0.5229], ["Si", 0.5, 0.6667, 0.5229], ["Si", 0.5, 0.1667, 0.5229], ["Si", 0.6667, 0.5, 0.5229], ["Si", 0.8333, 0.8333, 0.5229], ["Si", 0.6667, 1.0, 0.5229], ["Si", 0.8333, 0.3333, 0.5229], ["Si", 0.0, 0.6667, 0.5229], ["Si", 0.0, 0.1667, 0.5229], ["C", 0.1667, 0.6667, 0.5081], ["C", 0.3333, 0.0, 0.5081], ["C", 0.1667, 0.1667, 0.5081], ["C", 0.3333, 0.5, 0.5081], ["C", 0.5, 0.8333, 0.5081], ["C", 0.5, 0.3333, 0.5081], ["C", 0.6667, 0.6667, 0.5081], ["C", 0.8333, 0.0, 0.5081], ["C", 0.6667, 0.1667, 0.5081], ["C", 0.8333, 0.5, 0.5081], ["C", 0.0, 0.8333, 0.5081], ["C", 0.0, 0.3333, 0.5081], ["Si", 0.1667, 0.6667, 0.464], ["Si", 0.3333, 0.0, 0.464], ["Si", 0.1667, 0.1667, 0.464], ["Si", 0.3333, 0.5, 0.464], ["Si", 0.5, 0.8333, 0.464], ["Si", 0.5, 0.3333, 0.464], ["Si", 0.6667, 0.6667, 0.464], ["Si", 0.8333, 0.0, 0.464], ["Si", 0.6667, 0.1667, 0.464], ["Si", 0.8333, 0.5, 0.464], ["Si", 0.0, 0.8333, 0.464], ["Si", 0.0, 0.3333, 0.464], ["C", 1.0, 0.5, 0.4494], ["C", 0.1667, 0.8333, 0.4494], ["C", 0.0, 0.0, 0.4494], ["C", 0.1667, 0.3333, 0.4494], ["C", 0.3333, 0.6667, 0.4494], ["C", 0.3333, 0.1667, 0.4494], ["C", 0.5, 0.5, 0.4494], ["C", 0.6667, 0.8333, 0.4494], ["C", 0.5, 1.0, 0.4494], ["C", 0.6667, 0.3333, 0.4494], ["C", 0.8333, 0.6667, 0.4494], ["C", 0.8333, 0.1667, 0.4494], ["Si", 1.0, 0.5, 0.4052], ["Si", 0.1667, 0.8333, 0.4052], ["Si", 0.0, 0.0, 0.4052], ["Si", 0.1667, 0.3333, 0.4052], ["Si", 0.3333, 0.6667, 0.4052], ["Si", 0.3333, 0.1667, 0.4052], ["Si", 0.5, 0.5, 0.4052], ["Si", 0.6667, 0.8333, 0.4052], ["Si", 0.5, 1.0, 0.4052], ["Si", 0.6667, 0.3333, 0.4052], ["Si", 0.8333, 0.6667, 0.4052], ["Si", 0.8333, 0.1667, 0.4052], ["C", 0.1667, 0.6667, 0.3904], ["C", 0.3333, 0.0, 0.3904], ["C", 0.1667, 0.1667, 0.3904], ["C", 0.3333, 0.5, 0.3904], ["C", 0.5, 0.8333, 0.3904], ["C", 0.5, 0.3333, 0.3904], ["C", 0.6667, 0.6667, 0.3904], ["C", 0.8333, 0.0, 0.3904], ["C", 0.6667, 0.1667, 0.3904], ["C", 0.8333, 0.5, 0.3904], ["C", 0.0, 0.8333, 0.3904], ["C", 0.0, 0.3333, 0.3904], ["H", 0.1667, 0.6667, 0.3654], ["H", 0.3333, 0.0, 0.3654], ["H", 0.1667, 0.1667, 0.3654], ["H", 0.3333, 0.5, 0.3654], ["H", 0.5, 0.8333, 0.3654], ["H", 0.5, 0.3333, 0.3654], ["H", 0.6667, 0.6667, 0.3654], ["H", 0.8333, 0.0, 0.3654], ["H", 0.6667, 0.1667, 0.3654], ["H", 0.8333, 0.5, 0.3654], ["H", 0.0, 0.8333, 0.3654], ["H", 0.0, 0.3333, 0.3654], ["Si", 0.0025, 0.5048, 0.9995], ["Si", 0.1709, 0.834, 0.9993], ["Si", 0.0047, 0.0044, 0.9989], ["Si", 0.1662, 0.3339, 0.0002], ["Si", 0.3365, 0.6651, 0.9997], ["Si", 0.335, 0.1713, 0.9997], ["Si", 0.5012, 0.5017, 0.0001], ["Si", 0.6713, 0.8367, 0.999], ["Si", 0.5022, 0.0035, 0.0006], ["Si", 0.6666, 0.3348, 0.0001], ["Si", 0.8345, 0.671, 0.9994], ["Si", 0.8336, 0.1681, 0.001], ["C", 0.1696, 0.6674, 0.0146], ["C", 0.3348, 0.003, 0.0142], ["C", 0.168, 0.1684, 0.0147], ["C", 0.3341, 0.499, 0.015], ["C", 0.5032, 0.8356, 0.0138], ["C", 0.5014, 0.3353, 0.015], ["C", 0.6679, 0.6698, 0.0145], ["C", 0.8367, 0.002, 0.0143], ["C", 0.6676, 0.1693, 0.0153], ["C", 0.8345, 0.503, 0.0139], ["C", 0.0029, 0.8362, 0.0137], ["C", 0.0002, 0.3367, 0.0145], ["Si", 0.167, 0.6665, 0.0586], ["Si", 0.3334, 0.0005, 0.0586], ["Si", 0.1668, 0.1667, 0.0587], ["Si", 0.3334, 0.4996, 0.0588], ["Si", 0.5007, 0.8336, 0.0584], ["Si", 0.5001, 0.3336, 0.0589], ["Si", 0.6669, 0.6674, 0.0586], ["Si", 0.834, 1.0, 0.0586], ["Si", 0.6667, 0.1672, 0.0591], ["Si", 0.8336, 0.5006, 0.0585], ["Si", 0.0004, 0.8339, 0.0583], ["Si", 0.0001, 0.3343, 0.0587], ["C", 0.1667, 0.5, 0.0734], ["C", 0.3333, 0.8333, 0.0734], ["C", 0.1667, 1.0, 0.0734], ["C", 0.3333, 0.3333, 0.0734], ["C", 0.5, 0.6667, 0.0734], ["C", 0.5, 0.1667, 0.0734], ["C", 0.6667, 0.5, 0.0734], ["C", 0.8333, 0.8333, 0.0734], ["C", 0.6667, 1.0, 0.0734], ["C", 0.8333, 0.3333, 0.0734], ["C", 0.0, 0.6667, 0.0734], ["C", 0.0, 0.1667, 0.0734], ["Si", 0.1667, 0.5, 0.1177], ["Si", 0.3333, 0.8333, 0.1177], ["Si", 0.1667, 1.0, 0.1177], ["Si", 0.3333, 0.3333, 0.1177], ["Si", 0.5, 0.6667, 0.1177], ["Si", 0.5, 0.1667, 0.1177], ["Si", 0.6667, 0.5, 0.1177], ["Si", 0.8333, 0.8333, 0.1177], ["Si", 0.6667, 1.0, 0.1177], ["Si", 0.8333, 0.3333, 0.1177], ["Si", 0.0, 0.6667, 0.1177], ["Si", 0.0, 0.1667, 0.1177], ["C", 0.1667, 0.6667, 0.1325], ["C", 0.3333, 0.0, 0.1325], ["C", 0.1667, 0.1667, 0.1325], ["C", 0.3333, 0.5, 0.1325], ["C", 0.5, 0.8333, 0.1325], ["C", 0.5, 0.3333, 0.1325], ["C", 0.6667, 0.6667, 0.1325], ["C", 0.8333, 0.0, 0.1325], ["C", 0.6667, 0.1667, 0.1325], ["C", 0.8333, 0.5, 0.1325], ["C", 0.0, 0.8333, 0.1325], ["C", 0.0, 0.3333, 0.1325], ["Si", 0.1667, 0.6667, 0.1766], ["Si", 0.3333, 0.0, 0.1766], ["Si", 0.1667, 0.1667, 0.1766], ["Si", 0.3333, 0.5, 0.1766], ["Si", 0.5, 0.8333, 0.1766], ["Si", 0.5, 0.3333, 0.1766], ["Si", 0.6667, 0.6667, 0.1766], ["Si", 0.8333, 0.0, 0.1766], ["Si", 0.6667, 0.1667, 0.1766], ["Si", 0.8333, 0.5, 0.1766], ["Si", 0.0, 0.8333, 0.1766], ["Si", 0.0, 0.3333, 0.1766], ["C", 1.0, 0.5, 0.1912], ["C", 0.1667, 0.8333, 0.1912], ["C", 0.0, 0.0, 0.1912], ["C", 0.1667, 0.3333, 0.1912], ["C", 0.3333, 0.6667, 0.1912], ["C", 0.3333, 0.1667, 0.1912], ["C", 0.5, 0.5, 0.1912], ["C", 0.6667, 0.8333, 0.1912], ["C", 0.5, 1.0, 0.1912], ["C", 0.6667, 0.3333, 0.1912], ["C", 0.8333, 0.6667, 0.1912], ["C", 0.8333, 0.1667, 0.1912], ["Si", 1.0, 0.5, 0.2354], ["Si", 0.1667, 0.8333, 0.2354], ["Si", 0.0, 0.0, 0.2354], ["Si", 0.1667, 0.3333, 0.2354], ["Si", 0.3333, 0.6667, 0.2354], ["Si", 0.3333, 0.1667, 0.2354], ["Si", 0.5, 0.5, 0.2354], ["Si", 0.6667, 0.8333, 0.2354], ["Si", 0.5, 1.0, 0.2354], ["Si", 0.6667, 0.3333, 0.2354], ["Si", 0.8333, 0.6667, 0.2354], ["Si", 0.8333, 0.1667, 0.2354], ["C", 0.1667, 0.6667, 0.2502], ["C", 0.3333, 0.0, 0.2502], ["C", 0.1667, 0.1667, 0.2502], ["C", 0.3333, 0.5, 0.2502], ["C", 0.5, 0.8333, 0.2502], ["C", 0.5, 0.3333, 0.2502], ["C", 0.6667, 0.6667, 0.2502], ["C", 0.8333, 0.0, 0.2502], ["C", 0.6667, 0.1667, 0.2502], ["C", 0.8333, 0.5, 0.2502], ["C", 0.0, 0.8333, 0.2502], ["C", 0.0, 0.3333, 0.2502], ["H", 0.1667, 0.6667, 0.2752], ["H", 0.3333, 0.0, 0.2752], ["H", 0.1667, 0.1667, 0.2752], ["H", 0.3333, 0.5, 0.2752], ["H", 0.5, 0.8333, 0.2752], ["H", 0.5, 0.3333, 0.2752], ["H", 0.6667, 0.6667, 0.2752], ["H", 0.8333, 0.0, 0.2752], ["H", 0.6667, 0.1667, 0.2752], ["H", 0.8333, 0.5, 0.2752], ["H", 0.0, 0.8333, 0.2752], ["H", 0.0, 0.3333, 0.2752], ["O", 0.9993, 0.5077, 0.6804], ["O", 0.613, 0.1266, 0.7305], ["O", 0.1946, 0.6257, 0.9108], ["Zr", 0.3603, 0.7701, 0.8735], ["Zr", 0.172, 0.6889, 0.7028], ["Zr", 0.892, 0.6101, 0.769], ["O", 0.5003, 0.6253, 0.8152], ["O", 0.9676, 0.4768, 0.7896], ["O", 0.7406, 0.6767, 0.9047], ["O", 0.7551, 0.6683, 0.7357], ["O", 0.777, 0.6637, 0.7956], ["O", 0.4146, 0.037, 0.7953], ["O", 0.7966, 0.9358, 0.8371], ["O", 0.7661, 0.9663, 0.9031], ["O", 0.0646, 0.7177, 0.7391], ["O", 0.2904, 0.7242, 0.7916], ["Zr", 0.6233, 0.4787, 0.712], ["Zr", 0.9041, 0.111, 0.8629], ["O", 0.8281, 0.4751, 0.9094], ["O", 0.3459, 0.6573, 0.9624], ["O", 0.3027, 0.4116, 0.9094], ["Zr", 0.7054, 0.338, 0.8685], ["O", 0.8268, 0.6757, 0.961], ["Zr", 0.2441, 0.8671, 0.7727], ["O", 0.1989, 0.7966, 0.8552], ["Al", 0.3885, 0.1605, 0.8184], ["Zr", 0.0189, 0.1794, 0.711], ["O", 0.9288, 0.7882, 0.8556], ["Zr", 0.576, 0.8986, 0.7324], ["O", 0.4772, 0.7267, 0.9067], ["Zr", 0.4112, 0.0873, 0.7121], ["O", 0.3346, 0.1552, 0.6778], ["O", 0.2705, 0.0954, 0.9059], ["O", 0.1567, 0.3261, 0.9624], ["Zr", 0.7253, 0.714, 0.8342], ["Zr", 0.7885, 0.2908, 0.712], ["O", 0.4217, 0.9459, 0.9042], ["O", 0.774, 0.191, 0.8522], ["Zr", 0.1362, 0.9395, 0.8729], ["O", 0.7746, 0.4401, 0.7372], ["O", 0.8143, 0.9884, 0.7285], ["Al", 0.4462, 0.7057, 0.7845], ["O", 0.6627, 0.3391, 0.6799], ["O", 0.009, 0.0106, 0.96], ["Zr", 0.0039, 0.3022, 0.783], ["Al", 0.3002, 0.227, 0.7581], ["O", 0.3224, 0.6667, 0.6791], ["O", 0.818, 0.6617, 0.6777], ["Zr", 0.5925, 0.932, 0.9267], ["O", 0.5106, 0.5014, 0.6782], ["O", 0.6776, 0.1765, 0.911], ["O", 0.6619, 0.3353, 0.9614], ["O", 0.4563, 0.3063, 0.7329], ["Zr", 0.8773, 0.317, 0.9299], ["O", 0.9951, 0.2603, 0.9043], ["O", 0.2496, 0.5716, 0.8475], ["O", 0.6979, 0.525, 0.8566], ["O", 0.169, 0.8382, 0.6775], ["O", 0.1299, 0.2144, 0.7511], ["O", 0.0697, 0.2645, 0.8283], ["O", 0.153, 0.3137, 0.6792], ["O", 0.0205, 0.7615, 0.909], ["Zr", 0.6534, 0.4982, 0.9323], ["Zr", 0.0971, 0.6135, 0.8266], ["O", 0.5722, 0.9037, 0.7793], ["O", 0.1759, 0.8234, 0.9618], ["O", 0.2356, 0.4634, 0.7857], ["Al", 0.3208, 0.5739, 0.9258], ["O", 0.6633, 0.8253, 0.6799], ["O", 0.5457, 0.3242, 0.9027], ["O", 0.5158, 0.8949, 0.8444], ["Al", 0.8788, 0.6337, 0.881], ["Zr", 0.6169, 0.0598, 0.8157], ["O", 0.354, 0.8683, 0.7299], ["O", 0.3614, 0.2879, 0.7969], ["O", 0.4941, 0.0024, 0.6785], ["O", 0.2569, 0.0472, 0.7465], ["O", 0.4845, 0.6948, 0.7439], ["Zr", 0.1731, 0.2159, 0.9249], ["O", 0.5116, 0.5037, 0.962], ["O", 0.5572, 0.2187, 0.8358], ["O", 0.51, 0.0138, 0.9622], ["Zr", 0.2956, 0.4276, 0.8238], ["O", 0.0187, 0.0315, 0.8942], ["O", 0.6867, 0.8495, 0.9599], ["Zr", 0.8241, 0.8281, 0.7047], ["O", 0.8437, 0.1779, 0.6791], ["O", 0.2316, 0.0805, 0.8398], ["Al", 0.0969, 0.6824, 0.9347], ["O", 0.3366, 0.1798, 0.9613], ["O", 0.8043, 0.1643, 0.7898], ["Zr", 0.4564, 0.1347, 0.9275], ["O", 0.0017, 0.5119, 0.9601], ["O", 0.8268, 0.1687, 0.963], ["O", 0.0625, 0.7572, 0.7984], ["O", 0.9958, 1.0, 0.6802], ["Zr", 0.865, 0.867, 0.9267], ["O", 0.9661, 0.3164, 0.7337], ["O", 0.9287, 0.5166, 0.8556]]}, "structure_after_r2scan": {"lattice_angstrom": [[9.228, 5.328, 0.0], [-9.228, 5.328, 0.0], [0.0, 0.0, 42.78]], "sites_fractional": [["Si", 0.9987, 0.4994, 0.6412], ["Si", 0.167, 0.8344, 0.6391], ["Si", 0.0001, 0.9995, 0.6404], ["Si", 0.1654, 0.3309, 0.641], ["Si", 0.3319, 0.6649, 0.641], ["Si", 0.3322, 0.1634, 0.6402], ["Si", 0.4989, 0.4988, 0.6404], ["Si", 0.6627, 0.8298, 0.6407], ["Si", 0.4975, 0.9979, 0.6408], ["Si", 0.6634, 0.3323, 0.6403], ["Si", 0.8293, 0.6632, 0.6396], ["Si", 0.8338, 0.1672, 0.6404], ["C", 0.1649, 0.6654, 0.6259], ["C", 0.3329, 0.9989, 0.6249], ["C", 0.1658, 0.165, 0.6261], ["C", 0.3317, 0.4982, 0.6267], ["C", 0.4986, 0.8318, 0.6264], ["C", 0.4982, 0.3318, 0.6258], ["C", 0.6645, 0.6656, 0.6253], ["C", 0.8319, 0.9987, 0.6267], ["C", 0.666, 0.1662, 0.6266], ["C", 0.8316, 0.4976, 0.6262], ["C", 0.9981, 0.8322, 0.6262], ["C", 0.0, 0.3337, 0.6262], ["Si", 0.1663, 0.6661, 0.5818], ["Si", 0.3334, 0.9997, 0.5814], ["Si", 0.1664, 0.1662, 0.5819], ["Si", 0.3329, 0.4996, 0.5821], ["Si", 0.4996, 0.8329, 0.582], ["Si", 0.4997, 0.333, 0.5818], ["Si", 0.666, 0.6665, 0.5816], ["Si", 0.833, 0.9997, 0.582], ["Si", 0.6665, 0.1667, 0.582], ["Si", 0.833, 0.4993, 0.5818], ["Si", 0.9996, 0.8333, 0.5817], ["Si", 0.0002, 0.3338, 0.582], ["C", 0.1667, 0.5, 0.5671], ["C", 0.3333, 0.8333, 0.5671], ["C", 0.1667, 1.0, 0.5671], ["C", 0.3333, 0.3333, 0.5671], ["C", 0.5, 0.6667, 0.5671], ["C", 0.5, 0.1667, 0.5671], ["C", 0.6667, 0.5, 0.5671], ["C", 0.8333, 0.8333, 0.5671], ["C", 0.6667, 1.0, 0.5671], ["C", 0.8333, 0.3333, 0.5671], ["C", 0.0, 0.6667, 0.5671], ["C", 0.0, 0.1667, 0.5671], ["Si", 0.1667, 0.5, 0.5229], ["Si", 0.3333, 0.8333, 0.5229], ["Si", 0.1667, 1.0, 0.5229], ["Si", 0.3333, 0.3333, 0.5229], ["Si", 0.5, 0.6667, 0.5229], ["Si", 0.5, 0.1667, 0.5229], ["Si", 0.6667, 0.5, 0.5229], ["Si", 0.8333, 0.8333, 0.5229], ["Si", 0.6667, 1.0, 0.5229], ["Si", 0.8333, 0.3333, 0.5229], ["Si", 0.0, 0.6667, 0.5229], ["Si", 0.0, 0.1667, 0.5229], ["C", 0.1667, 0.6667, 0.5081], ["C", 0.3333, 0.0, 0.5081], ["C", 0.1667, 0.1667, 0.5081], ["C", 0.3333, 0.5, 0.5081], ["C", 0.5, 0.8333, 0.5081], ["C", 0.5, 0.3333, 0.5081], ["C", 0.6667, 0.6667, 0.5081], ["C", 0.8333, 0.0, 0.5081], ["C", 0.6667, 0.1667, 0.5081], ["C", 0.8333, 0.5, 0.5081], ["C", 0.0, 0.8333, 0.5081], ["C", 0.0, 0.3333, 0.5081], ["Si", 0.1667, 0.6667, 0.464], ["Si", 0.3333, 0.0, 0.464], ["Si", 0.1667, 0.1667, 0.464], ["Si", 0.3333, 0.5, 0.464], ["Si", 0.5, 0.8333, 0.464], ["Si", 0.5, 0.3333, 0.464], ["Si", 0.6667, 0.6667, 0.464], ["Si", 0.8333, 0.0, 0.464], ["Si", 0.6667, 0.1667, 0.464], ["Si", 0.8333, 0.5, 0.464], ["Si", 0.0, 0.8333, 0.464], ["Si", 0.0, 0.3333, 0.464], ["C", 1.0, 0.5, 0.4494], ["C", 0.1667, 0.8333, 0.4494], ["C", 0.0, 0.0, 0.4494], ["C", 0.1667, 0.3333, 0.4494], ["C", 0.3333, 0.6667, 0.4494], ["C", 0.3333, 0.1667, 0.4494], ["C", 0.5, 0.5, 0.4494], ["C", 0.6667, 0.8333, 0.4494], ["C", 0.5, 1.0, 0.4494], ["C", 0.6667, 0.3333, 0.4494], ["C", 0.8333, 0.6667, 0.4494], ["C", 0.8333, 0.1667, 0.4494], ["Si", 1.0, 0.5, 0.4052], ["Si", 0.1667, 0.8333, 0.4052], ["Si", 0.0, 0.0, 0.4052], ["Si", 0.1667, 0.3333, 0.4052], ["Si", 0.3333, 0.6667, 0.4052], ["Si", 0.3333, 0.1667, 0.4052], ["Si", 0.5, 0.5, 0.4052], ["Si", 0.6667, 0.8333, 0.4052], ["Si", 0.5, 1.0, 0.4052], ["Si", 0.6667, 0.3333, 0.4052], ["Si", 0.8333, 0.6667, 0.4052], ["Si", 0.8333, 0.1667, 0.4052], ["C", 0.1667, 0.6667, 0.3904], ["C", 0.3333, 0.0, 0.3904], ["C", 0.1667, 0.1667, 0.3904], ["C", 0.3333, 0.5, 0.3904], ["C", 0.5, 0.8333, 0.3904], ["C", 0.5, 0.3333, 0.3904], ["C", 0.6667, 0.6667, 0.3904], ["C", 0.8333, 0.0, 0.3904], ["C", 0.6667, 0.1667, 0.3904], ["C", 0.8333, 0.5, 0.3904], ["C", 0.0, 0.8333, 0.3904], ["C", 0.0, 0.3333, 0.3904], ["H", 0.1667, 0.6667, 0.3654], ["H", 0.3333, 0.0, 0.3654], ["H", 0.1667, 0.1667, 0.3654], ["H", 0.3333, 0.5, 0.3654], ["H", 0.5, 0.8333, 0.3654], ["H", 0.5, 0.3333, 0.3654], ["H", 0.6667, 0.6667, 0.3654], ["H", 0.8333, 0.0, 0.3654], ["H", 0.6667, 0.1667, 0.3654], ["H", 0.8333, 0.5, 0.3654], ["H", 0.0, 0.8333, 0.3654], ["H", 0.0, 0.3333, 0.3654], ["Si", 0.0019, 0.5035, 0.9998], ["Si", 0.1701, 0.8325, 0.9993], ["Si", 0.004, 0.0032, 0.9993], ["Si", 0.1659, 0.3331, 0.0004], ["Si", 0.3361, 0.6644, 0.0], ["Si", 0.3345, 0.1701, 0.9999], ["Si", 0.5008, 0.501, 0.0004], ["Si", 0.6704, 0.8357, 0.9995], ["Si", 0.5014, 0.0025, 0.0009], ["Si", 0.6661, 0.3338, 0.0004], ["Si", 0.8336, 0.6697, 0.9997], ["Si", 0.8329, 0.1671, 0.0014], ["C", 0.1692, 0.6665, 0.0146], ["C", 0.334, 0.0018, 0.0142], ["C", 0.1676, 0.1676, 0.0147], ["C", 0.3337, 0.4984, 0.015], ["C", 0.5025, 0.8349, 0.014], ["C", 0.501, 0.3346, 0.015], ["C", 0.6674, 0.6689, 0.0147], ["C", 0.8362, 0.0012, 0.0145], ["C", 0.6671, 0.1683, 0.0154], ["C", 0.8342, 0.5022, 0.014], ["C", 0.0025, 0.835, 0.0137], ["C", 1.0, 0.3357, 0.0145], ["Si", 0.1669, 0.6662, 0.0586], ["Si", 0.3332, 0.0003, 0.0585], ["Si", 0.1668, 0.1665, 0.0587], ["Si", 0.3333, 0.4993, 0.0588], ["Si", 0.5006, 0.8335, 0.0585], ["Si", 0.4999, 0.3334, 0.0589], ["Si", 0.6667, 0.6672, 0.0587], ["Si", 0.8339, 0.9998, 0.0587], ["Si", 0.6665, 0.1671, 0.0591], ["Si", 0.8334, 0.5004, 0.0585], ["Si", 0.0004, 0.8337, 0.0583], ["Si", 0.0001, 0.3342, 0.0588], ["C", 0.1667, 0.5, 0.0734], ["C", 0.3333, 0.8333, 0.0734], ["C", 0.1667, 1.0, 0.0734], ["C", 0.3333, 0.3333, 0.0734], ["C", 0.5, 0.6667, 0.0734], ["C", 0.5, 0.1667, 0.0734], ["C", 0.6667, 0.5, 0.0734], ["C", 0.8333, 0.8333, 0.0734], ["C", 0.6667, 1.0, 0.0734], ["C", 0.8333, 0.3333, 0.0734], ["C", 0.0, 0.6667, 0.0734], ["C", 0.0, 0.1667, 0.0734], ["Si", 0.1667, 0.5, 0.1177], ["Si", 0.3333, 0.8333, 0.1177], ["Si", 0.1667, 1.0, 0.1177], ["Si", 0.3333, 0.3333, 0.1177], ["Si", 0.5, 0.6667, 0.1177], ["Si", 0.5, 0.1667, 0.1177], ["Si", 0.6667, 0.5, 0.1177], ["Si", 0.8333, 0.8333, 0.1177], ["Si", 0.6667, 1.0, 0.1177], ["Si", 0.8333, 0.3333, 0.1177], ["Si", 0.0, 0.6667, 0.1177], ["Si", 0.0, 0.1667, 0.1177], ["C", 0.1667, 0.6667, 0.1325], ["C", 0.3333, 0.0, 0.1325], ["C", 0.1667, 0.1667, 0.1325], ["C", 0.3333, 0.5, 0.1325], ["C", 0.5, 0.8333, 0.1325], ["C", 0.5, 0.3333, 0.1325], ["C", 0.6667, 0.6667, 0.1325], ["C", 0.8333, 0.0, 0.1325], ["C", 0.6667, 0.1667, 0.1325], ["C", 0.8333, 0.5, 0.1325], ["C", 0.0, 0.8333, 0.1325], ["C", 0.0, 0.3333, 0.1325], ["Si", 0.1667, 0.6667, 0.1766], ["Si", 0.3333, 0.0, 0.1766], ["Si", 0.1667, 0.1667, 0.1766], ["Si", 0.3333, 0.5, 0.1766], ["Si", 0.5, 0.8333, 0.1766], ["Si", 0.5, 0.3333, 0.1766], ["Si", 0.6667, 0.6667, 0.1766], ["Si", 0.8333, 0.0, 0.1766], ["Si", 0.6667, 0.1667, 0.1766], ["Si", 0.8333, 0.5, 0.1766], ["Si", 0.0, 0.8333, 0.1766], ["Si", 0.0, 0.3333, 0.1766], ["C", 1.0, 0.5, 0.1912], ["C", 0.1667, 0.8333, 0.1912], ["C", 0.0, 0.0, 0.1912], ["C", 0.1667, 0.3333, 0.1912], ["C", 0.3333, 0.6667, 0.1912], ["C", 0.3333, 0.1667, 0.1912], ["C", 0.5, 0.5, 0.1912], ["C", 0.6667, 0.8333, 0.1912], ["C", 0.5, 1.0, 0.1912], ["C", 0.6667, 0.3333, 0.1912], ["C", 0.8333, 0.6667, 0.1912], ["C", 0.8333, 0.1667, 0.1912], ["Si", 1.0, 0.5, 0.2354], ["Si", 0.1667, 0.8333, 0.2354], ["Si", 0.0, 0.0, 0.2354], ["Si", 0.1667, 0.3333, 0.2354], ["Si", 0.3333, 0.6667, 0.2354], ["Si", 0.3333, 0.1667, 0.2354], ["Si", 0.5, 0.5, 0.2354], ["Si", 0.6667, 0.8333, 0.2354], ["Si", 0.5, 1.0, 0.2354], ["Si", 0.6667, 0.3333, 0.2354], ["Si", 0.8333, 0.6667, 0.2354], ["Si", 0.8333, 0.1667, 0.2354], ["C", 0.1667, 0.6667, 0.2502], ["C", 0.3333, 0.0, 0.2502], ["C", 0.1667, 0.1667, 0.2502], ["C", 0.3333, 0.5, 0.2502], ["C", 0.5, 0.8333, 0.2502], ["C", 0.5, 0.3333, 0.2502], ["C", 0.6667, 0.6667, 0.2502], ["C", 0.8333, 0.0, 0.2502], ["C", 0.6667, 0.1667, 0.2502], ["C", 0.8333, 0.5, 0.2502], ["C", 0.0, 0.8333, 0.2502], ["C", 0.0, 0.3333, 0.2502], ["H", 0.1667, 0.6667, 0.2752], ["H", 0.3333, 0.0, 0.2752], ["H", 0.1667, 0.1667, 0.2752], ["H", 0.3333, 0.5, 0.2752], ["H", 0.5, 0.8333, 0.2752], ["H", 0.5, 0.3333, 0.2752], ["H", 0.6667, 0.6667, 0.2752], ["H", 0.8333, 0.0, 0.2752], ["H", 0.6667, 0.1667, 0.2752], ["H", 0.8333, 0.5, 0.2752], ["H", 0.0, 0.8333, 0.2752], ["H", 0.0, 0.3333, 0.2752], ["O", 0.0002, 0.5065, 0.6802], ["O", 0.6095, 0.122, 0.7311], ["O", 0.1939, 0.6192, 0.9115], ["Zr", 0.3584, 0.7622, 0.8741], ["Zr", 0.1721, 0.6852, 0.703], ["Zr", 0.8916, 0.6022, 0.7693], ["O", 0.4975, 0.6172, 0.8155], ["O", 0.966, 0.469, 0.7899], ["O", 0.7407, 0.6718, 0.9049], ["O", 0.7498, 0.6645, 0.7356], ["O", 0.7762, 0.6549, 0.7957], ["O", 0.4112, 0.0281, 0.7963], ["O", 0.7944, 0.9281, 0.8382], ["O", 0.7624, 0.9604, 0.904], ["O", 0.0647, 0.7115, 0.7395], ["O", 0.2889, 0.7173, 0.7918], ["Zr", 0.6211, 0.4756, 0.712], ["Zr", 0.9014, 0.1035, 0.8637], ["O", 0.8256, 0.4697, 0.9094], ["O", 0.3469, 0.6569, 0.9627], ["O", 0.3015, 0.4058, 0.9098], ["Zr", 0.7044, 0.3326, 0.8687], ["O", 0.8248, 0.6727, 0.9612], ["Zr", 0.2425, 0.8601, 0.7731], ["O", 0.197, 0.789, 0.8557], ["Al", 0.3871, 0.1543, 0.8186], ["Zr", 0.0188, 0.1776, 0.7104], ["O", 0.928, 0.782, 0.8557], ["Zr", 0.5758, 0.8946, 0.7334], ["O", 0.4757, 0.7204, 0.9072], ["Zr", 0.4082, 0.081, 0.712], ["O", 0.3333, 0.1524, 0.678], ["O", 0.2663, 0.0884, 0.9066], ["O", 0.1567, 0.3251, 0.9625], ["Zr", 0.7236, 0.7063, 0.8344], ["Zr", 0.785, 0.2852, 0.7123], ["O", 0.4194, 0.9401, 0.9045], ["O", 0.7707, 0.1842, 0.8532], ["Zr", 0.134, 0.9325, 0.8734], ["O", 0.7718, 0.4356, 0.737], ["O", 0.8142, 0.9854, 0.7285], ["Al", 0.4462, 0.7013, 0.7853], ["O", 0.6624, 0.3362, 0.6799], ["O", 0.0073, 0.0081, 0.9602], ["Zr", 0.0003, 0.2935, 0.7833], ["Al", 0.2988, 0.2217, 0.7581], ["O", 0.3226, 0.6652, 0.679], ["O", 0.8181, 0.6606, 0.6778], ["Zr", 0.5898, 0.9274, 0.9274], ["O", 0.5092, 0.499, 0.6783], ["O", 0.6748, 0.1714, 0.9118], ["O", 0.6621, 0.3339, 0.9617], ["O", 0.4552, 0.3018, 0.733], ["Zr", 0.8758, 0.3128, 0.9304], ["O", 0.9922, 0.2529, 0.9049], ["O", 0.2481, 0.5649, 0.8479], ["O", 0.6969, 0.5206, 0.8568], ["O", 0.1692, 0.8356, 0.6778], ["O", 0.1288, 0.2085, 0.7505], ["O", 0.066, 0.256, 0.8288], ["O", 0.1533, 0.3135, 0.6791], ["O", 0.0202, 0.7546, 0.9092], ["Zr", 0.6509, 0.4932, 0.9328], ["Zr", 0.0962, 0.607, 0.8272], ["O", 0.5714, 0.8986, 0.7801], ["O", 0.1752, 0.8207, 0.9618], ["O", 0.2301, 0.455, 0.7867], ["Al", 0.3204, 0.5681, 0.9268], ["O", 0.6642, 0.8235, 0.6796], ["O", 0.5434, 0.3195, 0.9029], ["O", 0.5129, 0.888, 0.8449], ["Al", 0.8771, 0.6284, 0.8814], ["Zr", 0.6142, 0.0541, 0.8167], ["O", 0.3535, 0.864, 0.7301], ["O", 0.3572, 0.2791, 0.7969], ["O", 0.4938, 0.0001, 0.6786], ["O", 0.2565, 0.0417, 0.7471], ["O", 0.4821, 0.6911, 0.7444], ["Zr", 0.1702, 0.2106, 0.9256], ["O", 0.5104, 0.5019, 0.9621], ["O", 0.5568, 0.2149, 0.8357], ["O", 0.5079, 0.0113, 0.9624], ["Zr", 0.2916, 0.4186, 0.8243], ["O", 0.0146, 0.0232, 0.8947], ["O", 0.685, 0.8468, 0.9604], ["Zr", 0.8228, 0.8248, 0.705], ["O", 0.8431, 0.1765, 0.6791], ["O", 0.2333, 0.0762, 0.841], ["Al", 0.0974, 0.6781, 0.9352], ["O", 0.3361, 0.1775, 0.9614], ["O", 0.8015, 0.1575, 0.7907], ["Zr", 0.4531, 0.1295, 0.9278], ["O", 0.0007, 0.5093, 0.9603], ["O", 0.8261, 0.1666, 0.9633], ["O", 0.0615, 0.7505, 0.7987], ["O", 0.9942, 0.9976, 0.68], ["Zr", 0.8612, 0.8614, 0.9276], ["O", 0.9618, 0.3091, 0.7341], ["O", 0.9264, 0.5101, 0.8557]]}, "definitions": "The barrier for holes is the channel's valence edge less the insulator's, and that for electrons is the insulator's conduction edge less the channel's. By our own rule, the glass's valence edge passes over one filled level for every 20 anions, which in oxides usually puts it 0.2 to 0.7 eV under the highest, and with nitrogen can put it further. Its conduction edge passes over up to as many empty levels that are spread over fewer than ten atoms.", "run_times": ["r²SCAN and HSE06 on the channel's crystal (8 atoms): 8 s on 16 vCPUs (Intel Xeon).", "melt, quench and vibrations of the glass with PET-MAD, 6 runs (116 atoms): 927 to 3,151 s each on 4 vCPUs (AMD EPYC, Intel Xeon).", "r²SCAN relaxation of the glass in the DFT code, 6 runs (116 atoms): 116 to 660 s each on 16 vCPUs (AMD EPYC, Intel Xeon).", "levels of the glass in the DFT code, once with HSE06 and twice with dielectric-dependent PBE0, 6 runs (116 atoms): 345 to 671 s each on 16 vCPUs (AMD EPYC, Intel Xeon).", "melt and quench of the insulator on the channel with PET-MAD, 10 runs (267 atoms): 910 to 1,683 s each on 16 vCPUs (AMD EPYC, Intel Xeon).", "r²SCAN relaxation of the stack in the DFT code, 10 runs (363 atoms): 158 to 674 s each on 16 vCPUs (AMD EPYC, Intel Xeon)."]}